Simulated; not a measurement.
{"formula": "Ca4Rh7Sn6", "space_group": "Im-3m", "property": "electric field gradients and quadrupole couplings", "method": {"name": "r²SCAN", "program": "dft", "known_error": "In our tests on 74 crystals, 83 quadrupole couplings of various elements lay typically 10% from the measured ones, and within 25% four times in five, though small ones can be far off."}, "notes": ["The gradients are for atoms at rest. Vzz is the tensor's principal value of largest size. A coupling is the size of eQVzz/h, for the isotope's tabulated quadrupole moment Q (Stone, IAEA, INDC(NDS)-0833, 2021). A site's number counts its element's sites in the structure's order.", "Spin–orbit coupling is left out, which can move the gradients at and beside Sn. In our tests it moved some heavy elements' by next to nothing, and Bi's in Bi₂Se₃ by over half."], "caution": "Some of these results are doubtful; see the notes after them.", "structure": {"cell": {"a": 8.76}, "sites": [["Ca", "8c", 0.25, 0.25, 0.25], ["Rh", "2a", 0, 0, 0], ["Rh", "12d", 0.25, 0, 0.5], ["Sn", "12e", 0.3197, 0, 0]], "relaxed_in": "r²SCAN", "starting_structure": "a guess, made by putting other elements into another crystal's structure, and relaxing or resizing it with learned potentials"}, "values": {"sites": {"Ca": {"Vzz_1e21_V_per_m2": 4.09, "asymmetry": 0.0, "Vzz_axis": "along ⟨111⟩", "isotope": "43Ca", "quadrupole_coupling_size_MHz": 4.04, "highest_NQR_line_MHz": 0.865}, "Rh1": {"Vzz_1e21_V_per_m2": 0.0}, "Rh2": {"Vzz_1e21_V_per_m2": -0.15, "asymmetry": 0.0}, "Sn": {"Vzz_1e21_V_per_m2": 4.44, "asymmetry": 0.0}}}, "ground_state": {"method": "r²SCAN", "program": "dft", "energy_above_hull_meV_per_atom": 0, "magnetic_order": "none"}, "notes_on_the_results": {"notes": ["Among the atoms of Ca, Vzz lies along 4 different directions.", "At Rh2 and Sn, a coarser mesh of k-points may change the gradient by up to a quarter, or by 0.04 × 10²¹ V/m² where it is small."]}, "run_times": {"this_property": ["r²SCAN single point with electric field gradients (17 atoms, 9×9×9 k-mesh): 13 s on 16 vCPUs (AMD EPYC).", "r²SCAN single point with electric field gradients (17 atoms, 7×7×7 k-mesh): 28 s on 4 vCPUs (AMD EPYC).", "Together these used 5.3 vCPU-minutes."]}}